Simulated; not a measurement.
{"formula": "BaGa2Sb2O7", "space_group": "R32", "property": "electronic permittivity and Born charges", "method": {"name": "HSE06 perturbation theory, with the ions held, on the structure from r²SCAN", "program": "dft", "known_error": "In our tests of HSE06 on 19 crystals without moments, the electronic permittivity was typically 2% from the measured one, and at worst 35% too low."}, "notes": ["The indices and the reflectance, at normal incidence, hold well below the gap and above the vibrations, and the polarisability is by Clausius and Mossotti's relation. A single permittivity is a mean over directions, and the single index and the reflectance follow from the mean electronic permittivity. The principal indices are listed lowest first, and the birefringence is their spread.", "Tensors have x along a and y in the plane of a and b, and a Born tensor is that of the atom at its site's listed position, with a row for each direction of the field. An element's sites are numbered in the structure's order.", "The structure's stability wasn't tested in HSE06.", "The values leave out spin–orbit coupling.", "The remaining notes are on the crystal's structure and ground state.", "The gap in r²SCAN is typically 20 to 30% too narrow, by our tests."], "structure": {"cell": {"a": 5.519, "c": 24.686}, "sites": [["Ba", "3a", 0, 0, 0], ["Ga", "6c", 0, 0, 0.4275], ["Sb", "6c", 0, 0, 0.2226], ["O", "3b", 0, 0, 0.5], ["O", "18f", 0.0091, 0.6052, 0.9324]], "relaxed_in": "r²SCAN", "starting_structure": "a calculated one, made by putting other elements into a structure from the Materials Project or the Crystallography Open Database and relaxing it with the learned potential PET-OMat"}, "values": {"electronic_permittivity": 3.23, "refractive_index": 1.8, "principal_refractive_indices": [1.717, 1.836, 1.836], "birefringence": 0.119, "reflectance_below_the_gap": 0.081, "electronic_polarisability_Å3_per_formula_unit": 22.1, "electronic_permittivity_tensor": [[3.37, 0, 0], [0, 3.37, 0], [0, 0, 2.95]], "born_charges_e": [{"site": "Ba", "mean": 2.8, "tensor": [[2.59, 0, 0], [0, 2.59, 0], [0, 0, 3.2]]}, {"site": "Ga", "mean": 2.81, "tensor": [[3.03, -0.31, 0], [0.31, 3.03, 0], [0, 0, 2.36]]}, {"site": "Sb", "mean": 2.59, "tensor": [[2.9, -0.15, 0], [0.15, 2.9, 0], [0, 0, 1.98]]}, {"site": "O1", "mean": -2.01, "tensor": [[-1.73, 0, 0], [0, -1.73, 0], [0, 0, -2.57]]}, {"site": "O2", "mean": -1.93, "tensor": [[-2.65, -0.54, 0.78], [-0.47, -1.59, -0.06], [0.32, -0.28, -1.55]]}]}, "ground_state": {"method": "r²SCAN", "program": "dft", "energy_above_hull_meV_per_atom": 9, "magnetic_order": "none"}, "run_times": {"this_property": ["HSE06 single point (12 atoms, 16 k-points): 10 s on 16 vCPUs (AMD EPYC).", "HSE06 DFPT permittivity and Born charges with their ground state (12 atoms, 16 k-points, further k-points of its own for the field's response): 36 s on 16 vCPUs (AMD EPYC).", "Together these used 12 vCPU-minutes."]}}